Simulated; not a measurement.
{"material": "amorphous SiO₂/largely crystalline HfO₂ with an oxide layer of 50% Yb and 50% Zr, at 3.6×10¹⁴ cations/cm²", "family": "thinner and thicker dipole layers between amorphous silica and largely crystalline hafnia", "design": {"dopant": "Zr", "codopant": "Yb", "share": 50, "cations": 4}, "added_cations_1e14_per_cm2": {"Yb": 1.81, "Zr": 1.81}, "method": "Learned potentials made this structure. NEP89 quenched the two films, and PET-MAD relaxed them, and then, with every mass set to 25 u, melted the middle of the stack at 5000 K, held it at 3200 K for 4.5 ps, cooled it to 1400 K in 9 ps and then to 100 K, and relaxed it. r²SCAN in VASP at 420 eV (PAW, Γ point, dipole correction) then relaxed it for up to 12 steps, towards 0.12 eV/Å. Atoms tagged 0 stayed where the potentials put them, and those tagged 2 moved as one body. A threshold shift is the vacuum step of a blank, which is the same stack with a layer of HfO₂, less this stack's. The learned potential is poor for open 4f shells, so it melted Lu in place of Yb, and only the DFT relaxation tells the two apart. There Yb is trivalent, with its 4f electrons held in the core, so their levels are left out of the gap. Our DFT code has no PAW file of Eu, Gd or Yb with 4f in the core, so VASP calculated these cells. The undoped ones are our DFT code's. The blank's layer has as many cations as this one. What HSE06 adds to the blank is taken from a blank with eight. No cell was tested for whether bonds still join the silica to the hafnia.", "check_against_measurements": "At this dose the method failed its check. With La, Al and Y, mean shifts from the blank were 0.165 V off, where predicting no shift gives 0.166, though the three came out in the measured order. From the stack with no layer, which wasn't the check's zero, they were 0.05 V off. The measured values were interpolated or scaled from other doses, and the other elements and quantities are unchecked at this one. No measured shift was compared for Yb. No measured shift was compared for Zr.", "limits": "There is no silicon channel, gate metal or fixed charge, and the layer was put at the interface by hand. The potentials have no explicit long-range electrostatics. PET-MAD's energies favour large dipoles more than r²SCAN's do, so it probably exaggerates differences between layers. The slab's free faces can set its gap. The melt's height is fixed by an assumed volume for each oxide, which the added thickness mostly repeats.", "note": "This is one small glass. Its step scatters from glass to glass by 0.6 to 1.2 V, depending on the layer, so only the mean of many is a prediction. A state's shares are of its weight inside VASP's PAW spheres, and another division would give other shares.", "zero_of_the_shifts": "The blank only adds HfO₂ to HfO₂, which should shift nothing, yet its vacuum step lies 0.21 ± 0.05 V from that of the stack with no layer, for an unknown cause. So the zero of these shifts is unsure by about that much, and those from the blank were mostly more negative than the measured ones. This layer's mean shift is negative from the blank and positive from the stack with no layer, so the calculation doesn't show which way it moves a threshold.", "threshold_shift_of_all_cells_V": {"mean": -0.121, "standard_error": 0.069, "cells": 128, "mean_from_the_stack_with_no_layer": 0.092}, "r2SCAN": {"vacuum_step_hafnia_less_silica_eV": -0.841, "slab_gap_eV": 4.359, "highest_filled_state_shares": {"Si": 0.0, "O": 0.91, "Hf": 0.05, "Zr": 0.02, "Yb": 0.02}, "lowest_empty_state_shares": {"Si": 0.0, "O": 0.14, "Hf": 0.67, "Zr": 0.16, "Yb": 0.02}, "threshold_shift_V": -0.09, "largest_force_left_eV_per_angstrom": 0.276, "dopants": {"Yb": {"effective_coordination_number": 5.53, "oxygen_bond_angstrom": 2.216, "share_of_its_oxygens_on_Si": 0.3, "share_of_its_oxygens_on_Hf": 0.9}, "Zr": {"effective_coordination_number": 5.27, "oxygen_bond_angstrom": 2.073, "share_of_its_oxygens_on_Si": 0.33, "share_of_its_oxygens_on_Hf": 0.78}}, "Si_O_Si_bridges": 43, "oxygens_on_one_Si": 10, "O_O_bonds": 0}, "structure_from_the_learned_potentials": {"cell_angstrom": [10.5, 10.5, 28.0], "elements": "Si O Si O O Si Si O Si O O O O Si O Si O O O O Si O Si O O Si Si Si O O O O Si O O Si O O O Si O O O Si O Si O O O O O O O Si Si O O O O O O O Si Si Si O Si O O Si O O O Hf O O O Hf Hf O Hf O O O O O O O O O O Hf O O O Hf O O O Hf O O O O O Hf O O O Hf O Hf O Hf Hf O Hf O O O O O Hf Hf O Hf Hf O O O Hf O Hf Hf O O Hf O O O Hf O Hf Hf Zr O Zr O O Yb O O O O Yb", "tags": "00001100011011111111101000011110101011010100110101001100111000000000110012211121221212212221111111212211222122122122121112221111221221122122211111111111111", "positions_angstrom": [[4.75, 7.036, 8.744], [2.42, 5.132, 5.998], [0.911, 1.338, 6.263], [9.968, 1.146, 5.494], [8.667, 2.207, 11.657], [7.292, 5.517, 9.431], [4.015, 5.354, 6.376], [6.361, 6.863, 8.954], [9.177, 10.267, 5.927], [10.124, 5.72, 12.342], [6.304, 2.791, 12.305], [8.077, 5.046, 8.097], [1.743, 1.204, 15.082], [3.619, 0.88, 10.94], [6.92, 4.055, 10.138], [0.754, 10.47, 10.623], [2.648, 4.695, 10.54], [2.005, 0.982, 10.658], [4.482, 0.866, 9.534], [1.364, 9.169, 9.803], [1.604, 4.912, 9.347], [4.184, 5.686, 7.985], [3.598, 5.79, 11.278], [8.884, 2.545, 8.209], [4.571, 6.675, 5.588], [6.017, 2.934, 6.351], [1.333, 4.062, 6.592], [7.22, 2.664, 10.976], [1.875, 6.464, 8.877], [4.179, 0.784, 18.683], [7.956, 10.357, 12.886], [9.097, 10.41, 7.567], [9.822, 6.0, 10.767], [2.568, 8.235, 5.607], [3.892, 2.198, 11.866], [8.727, 3.839, 7.236], [9.824, 1.441, 13.98], [6.944, 1.417, 9.933], [7.56, 3.459, 6.146], [9.646, 6.067, 13.875], [10.188, 4.301, 6.598], [5.22, 8.641, 13.98], [1.618, 2.688, 5.757], [0.97, 7.788, 8.96], [10.272, 7.352, 9.986], [9.136, 0.919, 12.564], [4.386, 8.223, 7.684], [6.938, 2.459, 16.858], [6.209, 0.022, 7.603], [9.932, 0.586, 9.9], [0.701, 8.116, 7.425], [10.209, 9.089, 5.407], [0.083, 4.806, 9.932], [1.814, 6.207, 15.207], [6.171, 10.5, 5.973], [0.667, 1.459, 7.863], [8.227, 6.1, 10.605], [2.025, 4.617, 14.783], [4.214, 6.933, 10.257], [5.818, 1.536, 5.512], [7.659, 10.104, 5.397], [1.819, 3.884, 8.113], [4.148, 8.184, 6.061], [5.887, 1.155, 8.712], [1.2, 8.951, 6.121], [4.926, 4.071, 5.958], [9.696, 1.158, 8.453], [5.078, 9.391, 5.472], [9.661, 2.135, 16.867], [4.796, 3.314, 12.651], [1.77, 10.483, 6.133], [5.759, 2.565, 7.922], [4.357, 4.153, 18.126], [4.402, 2.541, 22.179], [0.402, 9.544, 20.59], [6.804, 4.115, 18.94], [3.921, 9.609, 16.692], [0.421, 9.34, 18.419], [7.068, 7.791, 21.076], [8.522, 7.234, 13.691], [4.404, 6.04, 22.178], [3.259, 0.792, 22.6], [7.382, 6.057, 17.419], [5.701, 7.789, 22.548], [9.054, 9.942, 18.191], [0.404, 6.043, 20.59], [5.652, 9.543, 20.592], [8.778, 9.693, 15.485], [0.449, 4.291, 22.545], [8.178, 2.541, 20.787], [8.18, 6.041, 20.785], [0.478, 10.232, 14.724], [4.716, 7.635, 18.03], [10.472, 10.468, 12.102], [1.66, 4.325, 19.052], [3.701, 3.958, 16.009], [4.282, 2.112, 16.57], [6.782, 7.666, 15.689], [8.508, 4.291, 22.598], [5.589, 5.764, 18.351], [5.649, 2.542, 20.592], [3.26, 7.792, 22.6], [9.871, 4.485, 18.029], [3.047, 7.222, 14.845], [0.399, 2.54, 20.588], [9.654, 2.54, 22.175], [3.258, 4.292, 22.603], [0.428, 6.791, 14.608], [5.7, 4.29, 22.548], [9.656, 9.54, 22.178], [6.848, 0.829, 18.903], [9.653, 6.04, 22.175], [0.452, 0.792, 22.547], [2.806, 0.758, 16.97], [1.817, 4.291, 21.074], [2.93, 9.542, 20.788], [7.972, 8.054, 17.329], [5.652, 6.04, 20.591], [1.4, 0.798, 18.713], [6.955, 8.071, 19.003], [3.858, 9.982, 11.724], [8.51, 0.793, 22.603], [4.404, 9.541, 22.177], [7.067, 0.791, 21.077], [2.84, 6.793, 12.27], [3.407, 8.54, 13.005], [5.311, 9.603, 18.479], [4.505, 3.456, 14.228], [2.927, 2.542, 20.79], [2.931, 6.04, 20.788], [8.012, 0.738, 17.091], [5.7, 0.793, 22.55], [1.816, 0.79, 21.073], [0.692, 6.052, 18.433], [4.674, 4.829, 12.004], [8.179, 9.542, 20.794], [1.819, 7.791, 21.074], [1.825, 2.914, 16.894], [8.51, 7.788, 22.602], [0.451, 7.792, 22.546], [7.066, 4.291, 21.074], [9.877, 7.516, 17.782], [0.523, 2.79, 18.413], [5.484, 2.451, 18.38], [7.421, 8.813, 14.122], [1.632, 7.818, 19.009], [4.714, 7.752, 15.926], [6.595, 9.78, 16.928], [4.834, 5.685, 16.261], [0.462, 2.982, 15.119], [1.752, 9.262, 13.674], [1.107, 9.756, 16.591], [9.32, 4.739, 14.824], [1.829, 6.059, 16.816], [8.184, 4.224, 16.825]]}, "structure_after_r2SCAN": {"cell_angstrom": [10.5, 10.5, 28.0], "elements": "Si O Si O O Si Si O Si O O O O Si O Si O O O O Si O Si O O Si Si Si O O O O Si O O Si O O O Si O O O Si O Si O O O O O O O Si Si O O O O O O O Si Si Si O Si O O Si O O O Hf O O O Hf Hf O Hf O O O O O O O O O O Hf O O O Hf O O O Hf O O O O O Hf O O O Hf O Hf O Hf Hf O Hf O O O O O Hf Hf O Hf Hf O O O Hf O Hf Hf O O Hf O O O Hf O Hf Hf Zr O Zr O O Yb O O O O Yb", "tags": "00001100011011111111101000011110101011010100110101001100111000000000110012211121221212212221111111212211222122122122121112221111221221122122211111111111111", "positions_angstrom": [[4.75, 7.036, 8.744], [2.42, 5.132, 5.998], [0.911, 1.338, 6.263], [9.968, 1.146, 5.494], [8.753, 2.345, 11.518], [7.276, 5.511, 9.416], [4.015, 5.354, 6.376], [6.361, 6.863, 8.954], [9.177, 10.267, 5.927], [10.306, 5.773, 12.195], [6.368, 2.838, 12.252], [8.077, 5.046, 8.097], [1.97, 1.388, 14.792], [3.66, 0.96, 10.87], [6.874, 4.044, 10.054], [0.794, 10.472, 10.623], [2.647, 4.674, 10.514], [2.031, 0.993, 10.655], [4.435, 0.977, 9.428], [1.382, 9.141, 9.838], [1.6, 4.911, 9.332], [4.184, 5.686, 7.985], [3.573, 5.798, 11.234], [8.884, 2.545, 8.209], [4.571, 6.675, 5.588], [6.017, 2.934, 6.351], [1.333, 4.062, 6.592], [7.25, 2.69, 10.908], [1.882, 6.472, 8.896], [4.614, 1.018, 18.344], [7.963, 10.614, 12.761], [9.097, 10.41, 7.567], [9.823, 5.999, 10.677], [2.568, 8.235, 5.607], [3.941, 2.27, 11.8], [8.727, 3.839, 7.236], [9.958, 1.64, 13.844], [6.952, 1.396, 9.926], [7.56, 3.459, 6.146], [9.854, 6.208, 13.704], [10.188, 4.301, 6.598], [5.418, 8.657, 13.608], [1.618, 2.688, 5.757], [0.97, 7.788, 8.96], [10.21, 7.356, 9.885], [9.205, 1.094, 12.486], [4.386, 8.223, 7.684], [7.246, 2.719, 16.509], [6.209, 0.022, 7.603], [9.967, 0.567, 9.892], [0.701, 8.116, 7.425], [10.209, 9.089, 5.407], [0.058, 4.799, 9.834], [2.044, 6.394, 14.855], [6.171, 10.5, 5.973], [0.667, 1.459, 7.863], [8.225, 6.046, 10.606], [2.231, 4.836, 14.39], [4.195, 6.986, 10.248], [5.818, 1.536, 5.512], [7.659, 10.104, 5.397], [1.819, 3.884, 8.113], [4.148, 8.184, 6.061], [5.887, 1.155, 8.712], [1.2, 8.951, 6.121], [4.926, 4.071, 5.958], [9.696, 1.158, 8.453], [5.078, 9.391, 5.472], [9.995, 2.449, 16.621], [4.867, 3.397, 12.552], [1.77, 10.483, 6.133], [5.759, 2.565, 7.922], [4.765, 4.455, 17.873], [4.847, 2.825, 21.782], [0.847, 9.829, 20.194], [7.232, 4.409, 18.55], [4.285, 9.881, 16.349], [0.8, 9.577, 18.057], [7.513, 8.075, 20.68], [8.672, 7.287, 13.453], [4.85, 6.324, 21.781], [3.704, 1.076, 22.204], [7.788, 6.357, 17.018], [6.146, 8.073, 22.152], [9.455, 10.193, 17.769], [0.849, 6.327, 20.194], [6.098, 9.828, 20.196], [9.17, 9.678, 15.113], [0.894, 4.575, 22.149], [8.623, 2.825, 20.391], [8.626, 6.325, 20.389], [0.724, 10.373, 14.438], [5.08, 7.917, 17.741], [10.507, 10.524, 12.107], [2.085, 4.592, 18.674], [3.894, 4.274, 15.859], [4.543, 2.439, 16.354], [6.981, 8.007, 15.463], [8.954, 4.575, 22.202], [6.016, 6.078, 17.985], [6.095, 2.826, 20.195], [3.706, 8.076, 22.203], [10.25, 4.768, 17.809], [3.248, 7.455, 14.56], [0.844, 2.824, 20.191], [10.099, 2.824, 21.779], [3.703, 4.576, 22.207], [0.615, 7.014, 14.399], [6.145, 4.574, 22.151], [10.102, 9.824, 21.782], [7.306, 1.156, 18.561], [10.098, 6.324, 21.779], [0.897, 1.076, 22.151], [3.145, 0.998, 16.617], [2.262, 4.575, 20.678], [3.376, 9.826, 20.392], [8.403, 8.356, 16.926], [6.098, 6.325, 20.194], [1.811, 1.064, 18.322], [7.379, 8.364, 18.605], [4.052, 10.039, 11.518], [8.956, 1.077, 22.206], [4.849, 9.825, 21.781], [7.512, 1.075, 20.681], [2.746, 6.798, 12.168], [3.57, 8.555, 12.707], [5.723, 9.856, 18.116], [4.598, 3.634, 14.104], [3.373, 2.826, 20.393], [3.376, 6.324, 20.392], [8.35, 1.046, 16.793], [6.146, 1.077, 22.153], [2.262, 1.074, 20.677], [1.087, 6.316, 18.092], [4.738, 4.896, 11.872], [8.624, 9.826, 20.398], [2.264, 8.075, 20.678], [2.127, 3.201, 16.523], [8.955, 8.072, 22.206], [0.896, 8.076, 22.15], [7.512, 4.575, 20.678], [10.281, 7.765, 17.455], [0.898, 3.083, 18.087], [5.832, 2.721, 18.039], [7.588, 8.906, 13.798], [2.052, 8.073, 18.621], [4.929, 7.989, 15.63], [6.988, 10.13, 16.574], [5.123, 5.966, 15.989], [0.761, 3.179, 14.795], [2.004, 9.445, 13.354], [1.488, 9.924, 16.247], [9.614, 4.885, 14.649], [2.228, 6.137, 16.461], [8.55, 4.455, 16.631]]}, "run_times": ["melt and quench of 2 cells with the learned potential PET-MAD, 64 runs (155 atoms): 2,494 to 3,785 s each on 4 vCPUs (AMD EPYC, Intel Xeon).", "r²SCAN relaxation in VASP, 128 runs (155 atoms): 905 to 5,719 s each on 16 vCPUs (AMD EPYC, Intel Xeon).", "HSE06 single point in VASP, 4 runs (155 atoms): 1,157 to 1,692 s each on 16 vCPUs (AMD EPYC, Intel Xeon)."]}